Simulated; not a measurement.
{"formula": "Sc2RuAg", "space_group": "P4/mmm", "property": "relaxed structure and formation energy", "method": {"name": "r²SCAN", "program": "dft", "known_error": "On alloys and other crystals with few anions or none in our tests, it missed measured formation enthalpies by 0.05 eV per atom and volumes by 1.5% on average. Its competing phases and elements may have used one too. Put on one zero, their energies agreed within 0.13 meV per atom in nine of ten, but about one magnetic run in fifty ended in another state."}, "notes": ["A learned potential took the relaxation's first steps, and DFT finished it. No distortion of lower symmetry was looked for, except any that an order of spins or orbitals brings, so the crystal may be unstable against one.", "The hull is built from a list of measured and predicted phases of these elements, in the same method. Most of those were relaxed by a learned potential and then loosely by DFT, which in a few left the potential's cell as it was.", "In our tests the cohesive energies of 22 transition metals missed by 0.4 eV per atom on average, and a compound carries its elements' errors in proportion.", "The states at the Fermi level are averaged over about 0.1 eV.", "The formation energy is relative to hcp Sc (ferromagnetic in r²SCAN, unlike the real metal; the moments lower that metal by about 40 meV per Sc atom), hcp Ru and fcc Ag."], "structure": {"cell": {"a": 3.241, "c": 6.916}, "sites": [["Sc", "2g", 0, 0, 0.2217], ["Ru", "1c", 0.5, 0.5, 0], ["Ag", "1d", 0.5, 0.5, 0.5]], "relaxed_in": "r²SCAN", "before_relaxation": {"source": "a calculated one from the Open Quantum Materials Database", "space_group": "P4/mmm", "cell": {"a": 3.244, "c": 6.983}, "sites": [["Sc", "2g", 0, 0, 0.221], ["Ru", "1c", 0.5, 0.5, 0], ["Ag", "1d", 0.5, 0.5, 0.5]]}}, "values": {"formation_energy_eV_per_atom": -0.524, "energy_above_hull_meV_per_atom": 0, "cohesive_energy_eV_per_atom": 4.83, "band_gap_eV": 0.0, "states_at_fermi_level_per_eV_per_atom": 0.49, "unenhanced_sommerfeld_coefficient_mJ_per_K2_per_mol_of_atoms": 1.16, "density_g_per_cm3": 6.83, "volume_Å3_per_atom": 18.16, "magnetic_order": "none", "dimensions_of_bonding": 3, "is_polar": false, "nearest_neighbours_Å": {"Sc–Ru": 2.76, "Sc–Ag": 2.99}, "neighbours": {"Sc": "4 Ru at 2.76 Å, 4 Ag at 2.99 Å and 5 Sc (1 at 3.07 and 4 at 3.24 Å)", "Ru": "8 Sc at 2.76 Å and 4 Ru at 3.24 Å", "Ag": "8 Sc at 2.99 Å and 4 Ag at 3.24 Å"}, "shortest_distances_of_other_pairs_Å": {"Ru–Ag": 3.46}, "lowest_mixture_of_other_formulas": [{"formula": "Sc3Ru2Ag", "space_group": "P4/mmm", "share_of_atoms": 0.5, "formation_energy_eV_per_atom": -0.557, "structure_is_from": "Alexandria"}, {"formula": "Sc3RuAg2", "space_group": "P4/mmm", "share_of_atoms": 0.5, "formation_energy_eV_per_atom": -0.433, "structure_is_from": "Alexandria"}], "energy_above_that_mixture_meV_per_atom": -29}, "notes_on_the_results": {"notes": ["Learned potentials relaxed some other structures of this formula and put them higher, and DFT didn't calculate them. The nearest is in space group Fm-3m, and is estimated to lie about 70 meV per atom higher.", "The relaxed crystal is itself among the listed phases, one from OQMD.", "No lower state came from starting with parallel spins."]}, "run_times": {"relaxation_and_ground_state": ["The learned potential PET-MAD, first guess at the structure, which DFT may not use (4 atoms): 13 s on 4 vCPUs (AMD EPYC).", "r²SCAN single point, 4 runs (4 atoms): from 6 s (432 k-points, light settings) to 9 s (432 k-points, spin-polarised, light settings) on 4 vCPUs (AMD EPYC), summing to 30 s.", "r²SCAN relaxation (4 atoms, 512 k-points, 5 steps): 12 s on 4 vCPUs (AMD EPYC).", "r²SCAN relaxation (4 atoms, 2,890 k-points, 6 steps): 13 s on 16 vCPUs (AMD EPYC).", "r²SCAN single point with band energies (4 atoms, 576 k-points, bands at 269 k-points): 14 s on 4 vCPUs (AMD EPYC).", "Together these used 8.1 vCPU-minutes."]}}